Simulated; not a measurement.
{"formula": "YScIrO6", "space_group": "P-31c", "property": "band gap and magnetic moments under pressure", "method": {"name": "r²SCAN, from cells of slightly less and more volume with the shape and atoms relaxed, at 0 K", "program": "dft", "known_error": "In our tests of r²SCAN on nine mostly stiff crystals without moments, the gap's dE/d ln V was on average 1.0 eV from the measured one and its dE/dP 7 meV per GPa, though a soft crystal's error per GPa can be many times that, and those tests say nothing of a magnet's slopes."}, "notes": ["The slopes leave out spin–orbit coupling, which can change them.", "The remaining notes are on the crystal's structure and ground state.", "With spin–orbit coupling a gap in r²SCAN is usually too narrow, so it needn't be nearer the real one than the gap without.", "The magnetic orders were compared without spin–orbit coupling, which is strong on Ir, and can change which is lowest.", "r²SCAN can choose the wrong magnetic order, or give one to a crystal that really has none."], "caution": "Some of these results are doubtful; see the notes after them.", "structure": {"cell": {"a": 5.24, "c": 9.632}, "sites": [["Y", "2b", 0, 0, 0], ["Sc", "2c", "1/3", "2/3", 0.25], ["Ir", "2d", "2/3", "1/3", 0.25], ["O", "12i", 0.0241, 0.3661, 0.638]], "relaxed_in": "r²SCAN", "starting_structure": "a calculated one from the Alexandria database"}, "values": {"gap_slope_with_pressure_meV_per_GPa": -5.4, "gap_slope_with_log_volume_eV": 0.79, "least_direct_gap_slope_with_log_volume_eV": 0.97, "log_moment_slope_with_log_volume": 0.13, "hydrostatic_bulk_modulus_GPa": 148}, "ground_state": {"method": "r²SCAN", "program": "dft", "energy_above_hull_meV_per_atom": 29, "band_gap_eV": 0.56, "band_gap_with_spin_orbit_eV": 0.45, "magnetic_order": "antiferromagnetic", "kind_of_order_is_decided_in_this_method": false}, "notes_on_the_results": {"notes": ["With 2% less and more volume (steps of 0.02 in ln V), and the shape and atoms relaxed, in the same magnetic order, the pressure changes by +3.08 and −2.85 GPa, which is a bulk modulus of 148 GPa. Each 1% of volume changes a by 0.20% and c by 0.61%.", "The r²SCAN gap changes by −16 meV when squeezed and by +16 meV when stretched, so dE/d ln V is 0.79 eV and dE/dP is −5.4 meV per GPa.", "The least direct gap changes by −20 meV when squeezed and by +19 meV when stretched, so its dE/d ln V is 0.97 eV and its dE/dP is −6.5 meV per GPa.", "The integral of the spin density's size, which is 0.32 μB per atom, changes by −0.27% when squeezed and by +0.26% when stretched, so d ln m/d ln V is 0.13.", "A slope of under 1 eV in the volume is within the method's error, so even its sign is unsure.", "The remaining notes are on the crystal's structure and ground state.", "The magnetic order is undecided, since the states that were compared may fill their orbitals differently.", "The ground state's band edges weren't searched for again with spin–orbit coupling, so its gap with that may be too wide.", "Without a U, the gap in r²SCAN of a compound with moments on an open d shell can be several times too narrow."]}, "run_times": {"this_property": ["r²SCAN relaxation in a fixed cell, 7 runs (36 atoms, 90 k-points, spin-polarised): from 47 s (1 step) to 1.8 min (5 steps) on 16 vCPUs (AMD EPYC), summing to 9.6 min.", "r²SCAN single point with band energies, 3 runs (36 atoms, 90 k-points, bands at 63 k-points, spin-polarised): 50 to 61 s each on 16 vCPUs (AMD EPYC), summing to 2.8 min.", "Together these used 3.3 vCPU-hours."]}}